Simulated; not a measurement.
{"formula": "HfCrIn5", "space_group": "P4/mmm", "property": "plasma frequency and Fermi velocity", "method": {"name": "r²SCAN", "program": "The DFT code and BoltzTraP2 26.3.1", "known_error": "In our tests on 28 metals, its plasma frequencies missed the measured ones by 13% in the median and were mostly too high, most of all in the magnets Fe and FeSn, at 1.7 and 2.6 times the measured."}, "notes": ["BoltzTraP2 interpolated the bands from 462 irreducible k-points. The sums over the Fermi surface are at 300 K, without spin–orbit coupling. The plasma frequency is Drude's, unscreened. All electrons are taken to have one mean free path λ, which isn't calculated. Correlations that make electrons heavier are left out.", "These are the figures of the magnetic order that is given, and can change much with that order.", "The remaining notes are on the crystal's structure and ground state.", "r²SCAN puts the magnetic metals Cr, Fe and Co too low in energy beside many of their compounds, so one that has been made can seem unstable, most of all where that element is among its competing phases.", "r²SCAN can give a metal moments that are too large, or that the real one lacks, and can choose the wrong order."], "caution": "The crystal's structure or ground state is in some doubt; see the notes after the results.", "values": {"plasma_frequency_eV": 4.23, "rms_fermi_velocity_1e5_m_per_s": 6.56, "resistivity_times_mean_free_path_1e-16_ohm_m2": 20.7, "lowest_plasma_frequency_eV": 2.34, "highest_plasma_frequency_eV": 4.91, "resistivity_times_mean_free_path_along_best_axis_1e-16_ohm_m2": 16.3, "resistivity_times_mean_free_path_along_worst_axis_1e-16_ohm_m2": 45.0}, "structure": {"cell": {"a": 4.514, "c": 7.661}, "sites": [["Hf", "1a", 0, 0, 0], ["Cr", "1b", 0, 0, 0.5], ["In", "1c", 0.5, 0.5, 0], ["In", "4i", 0, 0.5, 0.2881]], "relaxed_in": "r²SCAN", "starting_structure": "a guess, made by putting other elements into a known structure and scaling its cell"}, "ground_state": {"method": "r²SCAN", "program": "dft", "energy_above_hull_meV_per_atom": 85, "magnetic_order": "antiferromagnetic", "kind_of_order_is_decided_in_this_method": false}, "notes_on_the_results": {"notes": ["The plasma frequency is 4.91 eV in the ab plane and 2.34 along c, with a root mean square of 4.23. On their own k-mesh, these sums have 0.35 states per eV and atom at the Fermi level.", "The resistivity times λ is 16.3 × 10⁻¹⁶ Ω m² in the ab plane and 45.0 along c, with a harmonic mean of 20.7.", "The remaining notes are on the crystal's structure and ground state.", "The magnetic order is undecided, since the lowest states are too close to rank with confidence.", "Against the structure on which the magnetic orders were first compared, the lowest one's relaxation strains the crystal by up to 3.7%."]}, "run_times": {"this_property": ["r²SCAN single point with band energies, 7 runs (14 atoms, 288 k-points, spin-polarised): from 33 s (bands at 40 k-points) to 1.7 min (bands at 320 k-points) on 16 vCPUs (AMD EPYC), summing to 8.2 min.", "BoltzTraP2, band interpolation and Boltzmann transport, 4 runs (14 atoms, 16 bands): from 6 s (40 irreducible k-points) to 11 s (180 irreducible k-points) on 4 vCPUs (AMD EPYC), summing to 36 s.", "Together these used 2.2 vCPU-hours."]}}